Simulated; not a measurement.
{"formula": "Ba2Zn7In", "space_group": "P-4m2", "property": "plasma frequency and Fermi velocity", "method": {"name": "r²SCAN", "program": "The DFT code and BoltzTraP2 26.3.1", "known_error": "In our tests on 28 metals, its plasma frequencies missed the measured ones by 13% in the median and were mostly too high, most of all in the magnets Fe and FeSn, at 1.7 and 2.6 times the measured."}, "notes": ["BoltzTraP2 interpolated the bands from 594 irreducible k-points. The sums over the Fermi surface are at 300 K, without spin–orbit coupling. The plasma frequency is Drude's, unscreened. All electrons are taken to have one mean free path λ, which isn't calculated. Correlations that make electrons heavier are left out."], "structure": {"cell": {"a": 4.524, "c": 11.132}, "sites": [["Ba", "2g", 0, 0.5, 0.2412], ["Zn", "1a", 0, 0, 0], ["Zn", "1b", 0.5, 0.5, 0], ["Zn", "1c", 0.5, 0.5, 0.5], ["Zn", "2g", 0, 0.5, 0.6378], ["Zn", "2g", 0, 0.5, 0.884], ["In", "1d", 0, 0, 0.5]], "relaxed_in": "r²SCAN", "starting_structure": "a calculated one from the Alexandria database"}, "values": {"plasma_frequency_eV": 4.51, "rms_fermi_velocity_1e5_m_per_s": 4.95, "resistivity_times_mean_free_path_1e-16_ohm_m2": 13.8, "lowest_plasma_frequency_eV": 3.73, "highest_plasma_frequency_eV": 4.85, "resistivity_times_mean_free_path_along_best_axis_1e-16_ohm_m2": 11.4, "resistivity_times_mean_free_path_along_worst_axis_1e-16_ohm_m2": 23.8}, "ground_state": {"method": "r²SCAN", "program": "dft", "energy_above_hull_meV_per_atom": 83, "magnetic_order": "none"}, "notes_on_the_results": {"notes": ["The plasma frequency is 4.85 eV in the ab plane and 3.73 along c, with a root mean square of 4.51. On their own k-mesh, these sums have 0.72 states per eV and atom at the Fermi level.", "The resistivity times λ is 11.4 × 10⁻¹⁶ Ω m² in the ab plane and 23.8 along c, with a harmonic mean of 13.8."]}, "run_times": {"this_property": ["r²SCAN single point with band energies (10 atoms, 196 k-points, bands at 42 k-points): 21 s on 4 vCPUs (AMD EPYC).", "r²SCAN single point with band energies, 6 runs (10 atoms, 196 k-points): from 12 s (bands at 234 k-points) to 42 s (bands at 594 k-points) on 16 vCPUs (AMD EPYC), summing to 2.6 min.", "BoltzTraP2, band interpolation and Boltzmann transport, 4 runs (10 atoms, 7 bands): from 5 s (42 irreducible k-points) to 10 s (594 irreducible k-points) on 4 vCPUs (AMD EPYC), summing to 26 s.", "Together these used 45 vCPU-minutes."]}}